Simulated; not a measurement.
{"formula": "BaHo4Si5O17", "space_group": "P2_1/m", "property": "refractive index and optical absorption", "method": {"name": "r²SCAN by independent particles, moved to HSE06's gap, without excitons, local fields, phonons or spin–orbit coupling", "program": "our DFT code", "known_error": "We have no test with 4f electrons held in the core, and in our tests on 54 other crystals with direct gaps over 1.2 eV, it missed the refractive index measured below the gap by 3% on average."}, "notes": ["The 4f electrons of Ho are held in the core, so every transition from or to them is missing, and the real crystal can absorb light below these onsets.", "The onsets share the error of HSE06's gap. In our tests on 19 crystals other than halides to which it gave over 6 eV, HSE06 missed the measured gap, mostly an edge of absorption, by 0.65 eV on average, and was usually too narrow.", "The remaining notes are on the crystal's structure and ground state.", "Ho is calculated as trivalent, with its 4f electrons held in the core, so their moment and levels are left out. Its PAW file is pslibrary's, regenerated with an added f projector that was set by agreement with VASP.", "The gap in r²SCAN is usually too narrow, but the 4f levels that are left out, above all Pr's and Tb's, can really lie inside a wide gap, and make the real one narrower still."], "structure": {"cell": {"a": 5.508, "b": 19.752, "c": 6.855, "beta": 106.71}, "sites": [["Ba", "2e", 0.2413, 0.25, 0.3108], ["Ho", "4f", 0.302, 0.0386, 0.6183], ["Ho", "4f", 0.3539, 0.6587, 0.0205], ["Si", "2e", 0.064, 0.25, 0.7797], ["Si", "4f", 0.1969, 0.0611, 0.0953], ["Si", "4f", 0.2291, 0.6353, 0.4942], ["O", "2a", 0, 0, 0], ["O", "2e", 0.3573, 0.25, 0.9186], ["O", "2e", 0.8636, 0.25, 0.9123], ["O", "4f", 0.0188, 0.1835, 0.6292], ["O", "4f", 0.0415, 0.1287, 0.113], ["O", "4f", 0.1024, 0.563, 0.5198], ["O", "4f", 0.3637, 0.6732, 0.7053], ["O", "4f", 0.3707, 0.0734, 0.9402], ["O", "4f", 0.3752, 0.0347, 0.3142], ["O", "4f", 0.4206, 0.629, 0.3521]], "relaxed_in": "r²SCAN", "starting_structure": "a calculated one from the Materials Project"}, "values": {"refractive_index_at_long_wavelengths": 1.71, "electronic_permittivity": 2.93, "refractive_index_at_589_nm": 1.73, "refractive_index_at_589_nm_by_polarisation": {"along b": 1.71, "along c": 1.73, "perpendicular to the bc plane": 1.74}, "birefringence_at_long_wavelengths": 0.026, "birefringence_at_589_nm": 0.027, "abbe_number": 66, "onset_of_direct_absorption_at_1_per_μm_eV": 7.33, "onset_above_band_gap_eV": 0.71, "onset_of_direct_absorption_at_10_per_μm_eV": 7.83, "direct_absorption_at_589_nm_per_μm": 0, "efficiency_of_an_ideal_solar_cell_0.5_μm_thick_by_direct_absorption_percent": 0.0}, "ground_state": {"method": "r²SCAN", "program": "our DFT code", "energy_above_hull_meV_per_atom": 0, "magnetic_order_without_4f_moments": "none"}, "notes_on_the_results": {"notes": ["Every transition is moved up by 1.08 eV, which makes the least direct gap 6.64 eV, as in HSE06. The band gap in HSE06 is 6.62 eV, and without phonons nothing is absorbed between the two.", "The transition across r²SCAN's least direct gap, at Γ, is weak: its Kane energy 2|p|²/m is 0.11 eV, as a mean over polarisations. The first transition at that point whose mean Kane energy is 1 eV or more lies 0.98 eV higher.", "Direct absorption that is under 1 per μm, but can still matter in a thick piece, begins at the least direct gap of 6.64 eV.", "Some polarisation reaches 1 per μm at 7.08 eV, and at 7.49 eV all of them do, a spread of 0.41 eV. The first polarisation lies at 35° from c and the last at 47° from a, 85° apart.", "Up to 14 eV, the mean ε₂, smoothed by 0.1 eV, has a peak of 3.6 at 12.4 eV."]}, "run_times": {"this_property": ["Our DFT code, HSE06 single point with band energies (54 atoms, 10 k-points, bands at 6 k-points): 6.8 min on 32 vCPUs (AMD EPYC).", "Our DFT code, r²SCAN single point with independent-particle optics (54 atoms, 24 k-points, 12-point k-mesh for the optics, 392 bands, k·p interpolation between the k-points): 68 s on 16 vCPUs (AMD EPYC).", "Our DFT code, r²SCAN single point with independent-particle optics (54 atoms, 24 k-points, 1 k-point for the optics, 157 empty bands): 44 s on 16 vCPUs (AMD EPYC).", "Together these used 4.1 vCPU-hours."]}}